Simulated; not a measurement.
{"material": "amorphous SiO₂/largely crystalline HfO₂ with an oxide layer of 50% Hg and 50% Sc", "family": "dipole layers between amorphous silica and largely crystalline hafnia", "design": {"dopant": "Sc", "codopant": "Hg", "share": 50}, "added_cations_1e14_per_cm2": {"Hg": 3.63, "Sc": 3.63}, "method": "Learned potentials made this structure. NEP89 quenched the two films, and PET-MAD relaxed them, and then, with every mass set to 25 u, melted the middle of the stack at 5000 K, held it at 3200 K for 4.5 ps, cooled it to 1400 K in 9 ps and then to 100 K, and relaxed it. r²SCAN at 500 eV (PAW, Γ point, dipole correction) then relaxed it for up to 12 steps, towards 0.12 eV/Å. Atoms tagged 0 stayed where the potentials put them, and those tagged 2 moved as one body. The undoped stacks' and crystalline oxides' values were calculated beforehand in the DFT code, with the same PAW files. A threshold shift is the vacuum step of a blank, which is the same stack with a layer of HfO₂, less this stack's.", "check_against_measurements": "This method missed its check: for six elements, differences between mean shifts were 0.32 V off, where 0.25 was allowed and predicting no change gives 0.44. That supports a large change's direction, and not its size. The other quantities are unchecked. No measured shift was compared for Hg. Measured with Sc alone, in other stacks: −0.05 V for a whole film of its oxide, with fixed charge taken out (Adachi et al., ECS Transactions 11(4), 157, 2007).", "limits": "There is no silicon channel, gate metal or fixed charge, and the layer was put at the interface by hand. The potentials have no explicit long-range electrostatics. PET-MAD's energies favour large dipoles more than r²SCAN's do, so it probably exaggerates differences between layers. The slab's free faces can set its gap. The melt's height is fixed by an assumed volume for each oxide, which the added thickness mostly repeats.", "note": "This is one small glass. Its step scatters from glass to glass by 0.6 to 1.2 V, depending on the layer, so only the mean of many is a prediction. A state's shares are as the DFT code divides it among the atoms, and another division would give other shares.", "zero_of_the_shifts": "The blank only adds HfO₂ to HfO₂, which should shift nothing, yet its vacuum step lies 0.26 ± 0.05 V from that of the stack with no layer, for an unknown cause. So the zero of these shifts is unsure by about that much, and those from the blank were mostly more negative than the measured ones.", "r2SCAN": {"vacuum_step_hafnia_less_silica_eV": -0.206, "slab_gap_eV": 1.482, "highest_filled_state_shares": {"O": 0.92, "Si": 0.0, "Hf": 0.05, "Hg": 0.02, "Sc": 0.01}, "lowest_empty_state_shares": {"O": 0.47, "Si": 0.04, "Hf": 0.01, "Hg": 0.47, "Sc": 0.01}, "threshold_shift_V": -1.344, "largest_force_left_eV_per_angstrom": 1.004, "dopants": {"Hg": {"effective_coordination_number": 2.27, "oxygen_bond_angstrom": 2.093, "share_of_its_oxygens_on_Si": 0.67, "share_of_its_oxygens_on_Hf": 0.44}, "Sc": {"effective_coordination_number": 4.55, "oxygen_bond_angstrom": 2.049, "share_of_its_oxygens_on_Si": 0.6, "share_of_its_oxygens_on_Hf": 0.6}}, "Si_O_Si_bridges": 38, "oxygens_on_one_Si": 20, "O_O_bonds": 0}, "structure_from_the_learned_potentials": {"cell_angstrom": [10.5, 10.5, 29.0], "elements": "O O Si O O O O O O O Si O O O Si Si O O Si Si O O Si Si O O Si O Si Si O Si Si Si Si Si O Si Si O Si O Si O O O O O Si O O O O O O Si O O O O O O O Si O O Si O O O O O Hf O O Hf O O O O O Hf Hf Hf O Hf O O O O Hf O O O Hf O O Hf Hf O O O O O O O Hf O O O Hf Hf Hf O O O O O O O O Hf O O O Hf Hf Hf O Hf O Hf O O Hf O O O O Hf Hf Hf O O Hg Hg Sc O O Hg Hg Sc O O O Sc Sc O O O O O", "tags": "010111010010110100001001011111000111000000000101000011110111110111111000211212212211112222212211112211211212211121122121221121121222211211221221111111111111111111", "positions_angstrom": [[8.918, 8.432, 8.395], [1.666, 8.505, 11.763], [9.775, 1.052, 7.162], [7.979, 10.218, 10.165], [9.927, 8.33, 10.625], [3.028, 10.446, 12.531], [4.837, 8.443, 7.993], [4.093, 7.665, 13.37], [6.283, 1.078, 8.609], [0.777, 1.049, 6.574], [7.238, 6.684, 15.509], [5.702, 6.305, 5.565], [0.927, 0.263, 10.899], [3.274, 1.66, 15.968], [7.134, 6.383, 6.437], [3.866, 0.189, 16.301], [3.78, 4.45, 5.31], [2.109, 9.531, 5.449], [1.842, 8.138, 6.291], [5.511, 2.351, 7.964], [6.194, 7.274, 16.645], [2.535, 3.349, 7.264], [4.111, 5.93, 5.961], [8.788, 3.438, 10.474], [6.579, 3.515, 7.741], [5.375, 2.817, 14.738], [0.44, 1.45, 9.95], [7.139, 10.06, 17.971], [0.729, 7.431, 10.942], [8.492, 8.677, 9.928], [4.159, 5.885, 7.585], [8.142, 3.76, 7.463], [2.794, 3.078, 8.833], [10.262, 10.082, 16.004], [3.034, 5.876, 10.292], [3.222, 6.308, 13.383], [8.94, 2.442, 6.862], [2.239, 0.499, 6.148], [9.228, 8.556, 6.805], [8.087, 7.658, 6.035], [5.133, 6.892, 8.428], [8.111, 5.044, 6.438], [3.501, 2.99, 5.999], [4.367, 2.756, 9.032], [4.866, 2.257, 6.489], [10.213, 2.674, 10.709], [2.849, 6.98, 5.642], [8.698, 4.479, 11.723], [3.508, 9.333, 8.323], [3.264, 0.193, 7.429], [6.653, 6.576, 7.979], [2.259, 8.384, 7.86], [7.303, 7.73, 10.489], [0.24, 6.039, 11.574], [1.822, 6.886, 9.864], [2.309, 9.936, 11.211], [0.204, 7.961, 6.347], [2.604, 4.444, 9.669], [7.611, 2.338, 10.567], [7.036, 7.989, 14.511], [8.73, 6.761, 16.272], [3.092, 9.493, 15.589], [8.663, 4.085, 8.974], [6.88, 0.924, 10.177], [3.253, 9.713, 9.884], [1.073, 6.565, 16.602], [9.673, 5.44, 12.643], [1.828, 1.945, 9.328], [8.605, 5.044, 20.159], [9.102, 10.183, 6.552], [2.8, 1.732, 5.217], [9.939, 0.973, 8.782], [10.366, 7.96, 23.357], [5.414, 0.112, 15.908], [0.086, 9.812, 17.608], [6.866, 2.712, 23.359], [1.507, 5.08, 20.194], [1.619, 4.005, 23.731], [3.366, 1.236, 21.969], [10.025, 7.424, 19.111], [10.364, 9.211, 21.773], [3.366, 2.71, 23.357], [6.708, 9.177, 19.637], [0.026, 9.323, 19.54], [4.779, 8.178, 18.925], [6.728, 3.558, 19.606], [8.616, 1.566, 23.783], [3.366, 6.487, 21.971], [6.867, 6.486, 21.971], [8.614, 9.255, 23.731], [8.616, 5.374, 22.258], [8.66, 10.071, 20.084], [10.367, 6.489, 21.967], [1.615, 1.564, 23.781], [1.623, 1.737, 17.352], [3.098, 5.667, 11.88], [3.262, 0.184, 17.882], [10.311, 3.485, 19.599], [3.366, 7.961, 23.358], [5.116, 1.564, 23.783], [1.676, 3.507, 16.453], [3.623, 5.124, 14.344], [10.366, 1.238, 21.97], [1.588, 0.013, 20.159], [8.466, 2.517, 19.724], [5.117, 6.814, 23.783], [8.633, 6.148, 18.448], [6.865, 9.21, 21.774], [10.365, 3.962, 21.777], [4.912, 2.77, 19.868], [5.29, 6.293, 18.254], [0.064, 6.874, 14.993], [6.867, 7.959, 23.358], [1.936, 2.778, 19.144], [10.261, 4.882, 18.19], [5.112, 4.005, 23.732], [8.613, 4.006, 23.733], [0.013, 4.809, 13.896], [6.866, 1.237, 21.971], [6.594, 2.364, 17.914], [8.618, 6.814, 23.783], [5.116, 0.124, 22.258], [7.142, 7.289, 19.179], [10.265, 2.002, 18.152], [3.366, 3.961, 21.773], [3.424, 4.014, 19.67], [6.536, 3.559, 16.215], [1.615, 0.125, 22.256], [5.271, 5.28, 20.076], [5.116, 5.375, 22.259], [5.115, 9.255, 23.731], [8.615, 0.126, 22.258], [6.866, 3.96, 21.775], [0.234, 8.888, 14.985], [3.379, 9.529, 19.552], [1.614, 9.255, 23.729], [0.603, 0.934, 15.707], [8.328, 2.627, 16.16], [3.366, 9.209, 21.774], [10.366, 2.71, 23.359], [1.356, 6.372, 18.526], [1.615, 5.375, 22.259], [1.615, 6.814, 23.783], [4.768, 4.37, 17.034], [10.16, 3.286, 15.43], [2.247, 2.818, 12.778], [3.524, 3.69, 15.616], [1.759, 6.944, 13.873], [8.662, 10.332, 15.913], [5.45, 1.753, 13.026], [6.99, 7.845, 12.48], [8.31, 1.35, 17.843], [4.51, 6.525, 9.89], [5.141, 10.376, 20.208], [7.02, 4.922, 17.976], [6.876, 9.412, 16.117], [2.578, 8.914, 13.858], [3.292, 5.766, 18.466], [6.98, 5.186, 15.068], [5.768, 0.69, 11.319], [9.037, 6.699, 13.416], [1.91, 8.148, 19.291]]}, "structure_after_r2SCAN": {"cell_angstrom": [10.5, 10.5, 29.0], "elements": "O O Si O O O O O O O Si O O O Si Si O O Si Si O O Si Si O O Si O Si Si O Si Si Si Si Si O Si Si O Si O Si O O O O O Si O O O O O O Si O O O O O O O Si O O Si O O O O O Hf O O Hf O O O O O Hf Hf Hf O Hf O O O O Hf O O O Hf O O Hf Hf O O O O O O O Hf O O O Hf Hf Hf O O O O O O O O Hf O O O Hf Hf Hf O Hf O Hf O O Hf O O O O Hf Hf Hf O O Hg Hg Sc O O Hg Hg Sc O O O Sc Sc O O O O O", "tags": "010111010010110100001001011111000111000000000101000011110111110111111000211212212211112222212211112211211212211121122121221121121222211211221221111111111111111111", "positions_angstrom": [[8.918, 8.432, 8.395], [1.75, 8.482, 11.81], [9.775, 1.052, 7.162], [7.962, 10.135, 10.162], [10.026, 8.341, 10.63], [2.787, 10.616, 12.655], [4.837, 8.443, 7.993], [4.079, 7.29, 13.568], [6.283, 1.078, 8.609], [0.777, 1.049, 6.574], [7.49, 6.493, 15.578], [5.702, 6.305, 5.565], [0.868, 0.245, 10.905], [3.489, 1.454, 16.022], [7.134, 6.383, 6.437], [4.079, -0.034, 16.305], [3.78, 4.45, 5.31], [2.109, 9.531, 5.449], [1.842, 8.138, 6.291], [5.511, 2.351, 7.964], [6.421, 7.156, 16.638], [2.535, 3.349, 7.264], [4.111, 5.93, 5.961], [8.81, 3.385, 10.437], [6.579, 3.515, 7.741], [5.576, 2.665, 14.791], [0.464, 1.441, 9.917], [7.361, 9.863, 17.998], [0.795, 7.399, 10.956], [8.569, 8.63, 9.942], [4.159, 5.885, 7.585], [8.142, 3.76, 7.463], [2.794, 3.078, 8.833], [10.539, 10.023, 16.009], [3.054, 5.851, 10.257], [3.172, 5.964, 13.387], [8.94, 2.442, 6.862], [2.239, 0.499, 6.148], [9.228, 8.556, 6.805], [8.087, 7.658, 6.035], [5.133, 6.892, 8.428], [8.111, 5.044, 6.438], [3.501, 2.99, 5.999], [4.367, 2.756, 9.032], [4.866, 2.257, 6.489], [10.268, 2.676, 10.656], [2.849, 6.98, 5.642], [8.783, 4.394, 11.7], [3.508, 9.333, 8.323], [3.264, 0.193, 7.429], [6.653, 6.576, 7.979], [2.259, 8.384, 7.86], [7.496, 7.573, 10.549], [0.293, 6.006, 11.551], [1.874, 6.912, 9.853], [2.262, 9.965, 11.239], [0.204, 7.961, 6.347], [2.561, 4.454, 9.614], [7.666, 2.259, 10.545], [7.504, 7.775, 14.516], [8.947, 6.601, 16.398], [3.251, 9.348, 15.528], [8.663, 4.085, 8.974], [6.897, 0.872, 10.158], [3.227, 9.724, 9.918], [1.372, 6.358, 16.638], [10.048, 4.977, 12.6], [1.88, 1.893, 9.331], [8.863, 4.82, 20.199], [9.102, 10.183, 6.552], [2.8, 1.732, 5.217], [9.939, 0.973, 8.782], [10.598, 7.722, 23.39], [5.618, -0.16, 15.901], [0.54, 9.816, 17.602], [7.098, 2.474, 23.392], [1.703, 4.838, 20.216], [1.851, 3.767, 23.764], [3.598, 0.999, 22.002], [10.248, 7.29, 19.029], [10.597, 8.974, 21.806], [3.598, 2.473, 23.39], [6.937, 8.972, 19.677], [0.266, 9.15, 19.573], [5.001, 7.982, 18.917], [6.911, 3.342, 19.657], [8.848, 1.328, 23.816], [3.598, 6.25, 22.004], [7.099, 6.249, 22.004], [8.847, 9.017, 23.764], [8.849, 5.137, 22.291], [8.9, 9.875, 20.071], [10.599, 6.251, 22.0], [1.847, 1.326, 23.814], [1.854, 1.395, 17.496], [3.099, 5.589, 11.819], [3.487, -0.086, 17.879], [10.514, 3.296, 19.674], [3.598, 7.723, 23.391], [5.348, 1.327, 23.816], [1.905, 3.274, 16.482], [3.414, 4.585, 14.132], [10.598, 1.0, 22.003], [1.829, -0.166, 20.152], [8.666, 2.316, 19.735], [5.349, 6.577, 23.816], [8.846, 5.95, 18.542], [7.097, 8.972, 21.807], [10.597, 3.724, 21.81], [5.109, 2.549, 19.851], [5.507, 6.095, 18.269], [0.229, 6.81, 15.187], [7.1, 7.722, 23.391], [2.205, 2.551, 19.122], [10.491, 4.693, 18.245], [5.344, 3.768, 23.764], [8.845, 3.769, 23.766], [0.547, 3.878, 13.318], [7.098, 1.0, 22.004], [6.803, 2.167, 17.912], [8.851, 6.576, 23.816], [5.348, -0.114, 22.291], [7.34, 7.077, 19.219], [10.485, 1.822, 18.176], [3.598, 3.723, 21.806], [3.651, 3.805, 19.736], [6.766, 3.402, 16.267], [1.847, -0.113, 22.289], [5.505, 5.045, 20.078], [5.348, 5.137, 22.292], [5.348, 9.017, 23.764], [8.847, -0.112, 22.291], [7.098, 3.722, 21.808], [0.472, 8.78, 15.011], [3.621, 9.294, 19.612], [1.846, 9.018, 23.762], [0.866, 0.859, 15.583], [8.549, 2.528, 16.082], [3.598, 8.972, 21.807], [10.598, 2.473, 23.392], [1.602, 6.16, 18.592], [1.847, 5.137, 22.292], [1.847, 6.577, 23.816], [5.002, 4.351, 16.943], [10.378, 3.341, 16.001], [1.603, 1.89, 13.448], [3.748, 3.491, 15.659], [1.736, 6.664, 13.868], [8.936, 10.198, 15.991], [5.702, 1.657, 13.08], [7.437, 7.559, 12.531], [8.491, 1.168, 17.94], [4.533, 6.51, 9.888], [5.374, 10.157, 20.229], [7.255, 4.717, 18.004], [7.149, 9.228, 16.161], [2.653, 8.644, 13.885], [3.517, 5.56, 18.536], [7.166, 5.032, 15.102], [5.792, 0.667, 11.323], [9.468, 5.913, 13.785], [2.129, 7.926, 19.393]]}, "run_times": ["melt and quench of 2 cells with the learned potential PET-MAD, 64 runs (162 atoms): 2,800 to 8,957 s each on 4 vCPUs (AMD EPYC, Intel Xeon).", "r²SCAN relaxation, 122 runs (162 atoms): 133 to 1,452 s each on 16 vCPUs (AMD EPYC, Intel Xeon).", "HSE06 single point, 2 runs (162 atoms): 422 to 810 s each on 16 vCPUs (AMD EPYC, Intel Xeon)."]}